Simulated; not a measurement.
{"formula": "Zr6CoGa2", "space_group": "P-62m", "property": "electron–phonon coupling and superconductivity", "method": {"name": "An attempt at harmonic phonons and their coupling to the electrons by linear response in r²SCAN, without spin–orbit coupling, and then at the isotropic Eliashberg equations, with an assumed μ* of 0.13, the conventional value (arXiv:cond-mat/9604124), which we take at the phonons' root mean square energy", "program": "dft", "known_error": "In our tests on 39 superconductors it gave 0.3 to 5.5 times the measured transition temperature, and typically 1.3 times, on 20 its λ was typically 1.5 times the value inferred from experiment, and a few metals that hardly superconduct, or don't, got transitions of up to 12 K."}, "notes": ["Spin fluctuations are left out, and if they are strong here they would lower the transition, or remove it.", "The remaining notes are on the crystal's structure and ground state.", "r²SCAN puts the magnetic metals Cr, Fe and Co too low in energy beside many of their compounds, so one that has been made can seem unstable, most of all where that element is among its competing phases."], "caution": "Some of these results are doubtful; see the notes after them.", "structure": {"cell": {"a": 7.83, "c": 3.362}, "sites": [["Zr", "3f", 0.4049, 0, 0], ["Zr", "3g", 0.7523, 0, 0.5], ["Co", "1a", 0, 0, 0], ["Ga", "2d", "1/3", "2/3", 0.5]], "relaxed_in": "r²SCAN", "starting_structure": "a calculated one from the Materials Project"}, "values": {"electron_phonon_coupling_lambda": null, "superconducting_temperature_K": null}, "ground_state": {"method": "r²SCAN", "program": "dft", "energy_above_hull_meV_per_atom": 11, "magnetic_order": "ferromagnetic", "kind_of_order_is_decided_in_this_method": false}, "notes_on_the_results": {"notes": ["No value is given. The ground state has moments, which a run in PBEsol didn't keep, and this calculation is of the crystal without them.", "The run's numbers follow all the same. They may be far off.", "The DFT code relaxed the crystal again in r²SCAN, where its volume is 0.1% smaller. Linear response gave its harmonic phonons and their coupling to the electrons, on a mesh that stands for a supercell 13 Å wide. The electrons' smearing of 0.4 eV, with which the phonons were calculated, can hide a weak charge-density wave. For the sums over the Fermi surface, the phonons and their coupling were interpolated onto a much denser mesh.", "Coupling: λ = 1.09, with 1.26 states per eV per atom at r²SCAN's Fermi level. The density of states is averaged over much less than 0.1 eV, and a mean over that range differs from it. The phonons that couple have a logarithmic mean of 12.3 meV and a root mean square of 14.7 meV, so λ⟨ω²⟩ = 235 meV². That product goes inversely as the mass of the atoms that move, so it weighs light atoms most, and compares the strength of scattering only between crystals of like masses. The highest phonon is 28.5 meV.", "Phonons under 12.8 meV give half of λ. By wavevector, the 30% of the zone that couples most strongly gives half. The three lowest of the 27 branches give 35%. By the atoms that move, Zr gives 0.77, Co gives 0.10 and Ga gives 0.23.", "Transition: the isotropic Eliashberg equations give 9.9 K with an assumed repulsion of μ* = 0.13 at the phonons' root mean square energy, 11.7 K with 0.10 and 8.2 K with 0.16. McMillan's formula gives 9.9 K, and Allen and Dynes's 10.6 K.", "The anisotropic equations, which let the gap vary over the Fermi surface as it can in a clean crystal, and follow the density of states away from the Fermi level, give 10.9 K. At a quarter of that temperature, the middle 90% of the states at the Fermi level have gaps of 1.24 to 2.25 meV, a spread of 57% of their mean.", "The coupling makes the electrons 1 + λ = 2.09 times as heavy, and with that their heat capacity over the temperature is γ = 55.92 mJ/(mol K²) per formula unit. The bands alone give a plasma energy of E = 3.8 eV and a Fermi speed of v = 0.29 × 10⁶ m/s, in the mean over directions. Without defects, the London penetration depth is then ħc√(1 + λ)/E = 75 nm. Mitrović's fit gives a superconducting gap of Δ = 1.69 meV for the isotropic transition, and so a coherence length of ħv/(πΔ(1 + λ)) = 17.5 nm.", "With an eighth of the points on the mesh for the Fermi surface, λ comes out within 1%, and the transition within 0.1 K. The density of states on the mesh for the Fermi surface is 3% below the converged one, so λ is probably about as much too low. The figure that is given for the states at the Fermi level is the converged one, and not the mesh's. The phonons' own mesh wasn't refined.", "The remaining notes are on the crystal's structure and ground state.", "The magnetic order is undecided, since the lowest states are too close to rank with confidence. DFT often gives a metal weak moments that the real one lacks, so this one's may not be real."]}, "run_times": {"this_property": ["r²SCAN single point, 2 runs (9 atoms): 6 s (63 k-points) and 17 s (735 k-points) on 4 vCPUs (AMD EPYC).", "r²SCAN relaxation (9 atoms, 275 k-points, 4 steps): 24 s on 4 vCPUs (AMD EPYC).", "r²SCAN relaxation (9 atoms, 735 k-points, 4 steps): 10 s on 16 vCPUs (AMD EPYC).", "r²SCAN DFPT electron–phonon coupling with its ground state, Boltzmann resistivity and Eliashberg equations (9 atoms, 128 k-points, 16-point q-mesh, 3,456-point fine k- and q-mesh): 5.5 min on 60 vCPUs (Intel Xeon).", "Together these used 5.6 vCPU-hours."]}}